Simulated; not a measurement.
{"formula": "Ir6Zn5Sn", "space_group": "Immm", "property": "optical response and colour of a metal", "method": {"name": "r²SCAN", "program": "dft", "known_error": "In our tests on 21 metals, its reflectance near 633 nm missed the measured one by 4 percentage points in the median, but by 19 to 28 in copper, TiN and AuAl₂, and in an earlier test by 38 in VN."}, "notes": ["The spectrum is that of independent particles, without local fields or spin–orbit coupling. The free electrons' damping isn't calculated, but taken as 0.1 eV. The transitions between bands are smeared by 0.1 eV, and their lifetimes, which would smooth peaks and dips, are left out.", "A reflectance is a flat surface's at normal incidence, and the colour is that of its mirror reflection in daylight. They and ε are means over polarisations. The film is free-standing and has that mean ε, and the sunlight is AM1.5G. The sphere is far smaller than the wavelength, and a value for a range is a mean over photon energy. The dip is the lowest clear local minimum from 390 to 750 nm, and its place is only rough.", "The lowest plasmon is taken as the first energy at which ε₁ rises through zero with an ε₂ under 2, or under 5 if that zero is sharp. The strongest peak of energy loss can lie far higher. Over 8 eV ε₁ often grazes zero, so the plasmon can be many eV wide, and another zero could have counted. Its energy hasn't been tested against measurement."], "values": {"unscreened_plasma_energy_of_free_electrons_eV": 6.4, "least_unscreened_plasma_energy_over_polarisations_eV": 6.09, "polarisation_of_plasmon_and_onset": "none, as they are those of the mean ε", "lowest_plasmon_eV": 19.6, "interband_onset_eV": null, "reflectance_percent": {"450 nm": 46, "550 nm": 46, "633 nm": 43, "650 nm": 43}, "permittivity_at_633_nm": {"ε1": 1.8, "ε2": 12}, "dip_in_reflectance": {"wavelength_nm": 670, "reflectance_percent": 43}, "interband_ε2": {"0.5 eV": 43, "0.75 eV": 19, "1 eV": 11, "1.25 eV": 7.9, "1.5 eV": 7.0, "2 eV": 12, "3 eV": 12, "5 eV": 5.5}, "colour_CIELAB": {"L*": 73, "a*": -2, "b*": -1, "C*": 2}, "sunlight_absorbed_by_an_opaque_piece_percent": 38, "daylight_through_a_10_nm_film_percent": 31, "width_of_hyperbolic_range_eV": 0.0, "absorption_of_a_small_sphere_in_water_um2_per_um3": {"400 to 700 nm": 18, "700 to 1350 nm": 8.7}, "mean_interband_ε2_from_800_to_2500_nm": 14}, "structure": {"cell": {"a": 4.304, "b": 6.084, "c": 12.899}, "sites": [["Ir", "4g", 0, 0.2407, 0], ["Ir", "8l", 0, 0.2546, 0.3309], ["Zn", "2b", 0, 0.5, 0.5], ["Zn", "4i", 0, 0, 0.1682], ["Zn", "4j", 0.5, 0, 0.3329], ["Sn", "2c", 0.5, 0.5, 0]], "relaxed_in": "r²SCAN", "starting_structure": "a calculated one from the Alexandria database"}, "ground_state": {"method": "r²SCAN", "program": "dft", "energy_above_hull_meV_per_atom": 29, "magnetic_order": "none"}, "notes_on_the_results": {"notes": ["The free electrons' plasma energy is 6.40 eV (6.7 along a, 6.4 along b and 6.1 along c). The mean ε₁ first rises through zero at 1.78 eV, but with an ε₂ of 10 that is too damped to count as a plasmon. The lowest zero that is sharp, or has little loss, is the plasmon at 19.60 eV.", "Up to 8 eV, the mean ε₂ of the transitions between bands has local peaks of 14 at 2.4 eV and 8.8 at 6.5 eV. It is already over 1 at 0.3 eV, the lowest energy that is looked at, so no onset is given. A clear window, in which it stays under 1 just above the plasmon, is looked for only where the plasmon lies under 5 eV.", "Between 0.5 and 5 eV, a small sphere of it in water absorbs with its most prominent peak at 4.60 eV, where its cross-section for each volume is 61 μm² per μm³ and ε is −0.49 + 6.2i for the polarisation that absorbs most. The sphere's plasmon needs ε₁ near −3.5 and a small ε₂.", "From 2.80 eV to 2.92 eV, ε₁ is negative for one polarisation and positive for another, and that is the widest of several such stretches. But to count as hyperbolic it has to be larger in size than ε₂ in both, and no such range is 0.05 eV wide. Within that stretch it comes nearest at 2.88 eV, where ε is 1.1 + 12i along a, 0.19 + 13i along b and −0.08 + 13i along c.", "The remaining notes are on the crystal's structure and ground state.", "Spin–orbit coupling takes the ground state's density of states at the Fermi level from 0.28 to 0.35 per eV per atom."]}, "run_times": {"this_property": ["r²SCAN single point with independent-particle optics (12 atoms, 360 k-points, 180-point k-mesh for the optics, 173 bands, k·p interpolation between the k-points): 6.0 min on 4 vCPUs (Intel Xeon)."]}}